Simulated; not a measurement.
{"series": "The resistance of grain boundaries in Os (hcp): symmetric tilt about [1-210]", "what_changes": "the tilt angle, which is 0° on (0001). A member keeps its usual name, which may be another description of the same boundary.", "about": "These values are gathered from the members' own records, and the series may have further members that aren't given here. A pair of members is compared in the methods that have both. The methods disagree on it if two put it in opposite orders, each by more than any stated margin, and it's otherwise too close to tell if one is within that margin. Signs are counted likewise. A percentage is null where the mean size is within the margin. Agreement between methods doesn't show that they're right.", "quantities": [{"quantity": "the specific resistance at 300 K, in fΩ m²", "methods_and_checks": ["Landauer transmission from plane-wave DFT, in r²SCAN, PBEsol, LAK (the meta-GGA of Lebeda, Aschebrock and Kümmel) and PBEsol+SOC (with spin–orbit coupling), across one flat, ordered boundary that r²SCAN relaxed from potentials' proposals. The resistance leaves out the perfect crystals' ballistic one. This method missed its lab check. As a share of what measured polycrystals show for each boundary crossed, which is itself uncertain by up to twofold, the median resistance of clean coincidence boundaries was about 90% in Al, 20% in Cu and 20% in Ni. Against less certain measurements it was about 50% in Au and 80% in Mo. Aluminium's coherent twin resisted 9 times as much as in its one measurement, in each of two programs. Earlier studies by this method missed too, as real boundaries in bulk metals resisted more than the calculated ones."], "members": [{"member": "(10-16)[1-210] symmetric tilt boundary, at 34°", "note": "In the transmission's longer slab r²SCAN leaves a force of 0.15 eV/Å on a relaxed atom.", "r²SCAN": 0.981, "PBEsol": 0.963, "LAK": 1.04, "PBEsol+SOC": 1.02}, {"member": "(10-15)[1-210] symmetric tilt boundary, at 40°", "note": "In the transmission's longer slab r²SCAN leaves a force of 0.16 eV/Å on a relaxed atom.", "r²SCAN": 0.933, "PBEsol": 0.919, "LAK": 0.996, "PBEsol+SOC": 0.965}, {"member": "(10-14)[1-210] symmetric tilt boundary, at 49°", "note": "In the transmission's longer slab r²SCAN leaves a force of 0.25 eV/Å on a relaxed atom.", "r²SCAN": 0.811, "PBEsol": 0.796, "LAK": 0.86, "PBEsol+SOC": 0.828}, {"member": "(10-13)[1-210] symmetric tilt boundary, at 63°", "note": "In the transmission's longer slab r²SCAN leaves a force of 0.23 eV/Å on a relaxed atom.", "r²SCAN": 0.42, "PBEsol": 0.418, "LAK": 0.431, "PBEsol+SOC": 0.457}, {"member": "(20-25)[1-210] symmetric tilt boundary, at 72°", "note": "Few or none of the search's random starts led straight to this form, so a lower one may well exist. The bicrystal in which it was searched was distorted even in its grains' middles, so thicker grains may have another form. In the transmission's longer slab r²SCAN leaves a force of 0.22 eV/Å on a relaxed atom.", "r²SCAN": 0.823, "PBEsol": 0.812, "LAK": 0.868, "PBEsol+SOC": 0.852}, {"member": "(10-12)[1-210] symmetric tilt boundary, at 85°", "note": "In the transmission's longer slab r²SCAN leaves a force of 0.16 eV/Å on a relaxed atom.", "r²SCAN": 0.785, "PBEsol": 0.768, "LAK": 0.833, "PBEsol+SOC": 0.798}, {"member": "(20-23)[1-210] symmetric tilt boundary, at 101°", "note": "In the transmission's longer slab r²SCAN leaves a force of 0.10 eV/Å on a relaxed atom.", "r²SCAN": 0.746, "PBEsol": 0.734, "LAK": 0.803, "PBEsol+SOC": 0.798}, {"member": "(30-34)[1-210] symmetric tilt boundary, at 108°", "note": "In the transmission's longer slab r²SCAN leaves a force of 0.16 eV/Å on a relaxed atom.", "r²SCAN": 0.615, "PBEsol": 0.604, "LAK": 0.66, "PBEsol+SOC": 0.684}, {"member": "(10-11)[1-210] symmetric tilt boundary, at 123°", "r²SCAN": 0.354, "PBEsol": 0.35, "LAK": 0.362, "PBEsol+SOC": 0.389}, {"member": "(30-32)[1-210] symmetric tilt boundary, at 140°", "note": "In the transmission's longer slab r²SCAN leaves a force of 0.15 eV/Å on a relaxed atom.", "r²SCAN": 1.01, "PBEsol": 0.984, "LAK": 1.09, "PBEsol+SOC": 1.07}, {"member": "(20-21)[1-210] symmetric tilt boundary, at 149°", "note": "In the transmission's longer slab r²SCAN leaves a force of 0.17 eV/Å on a relaxed atom.", "r²SCAN": 0.775, "PBEsol": 0.759, "LAK": 0.863, "PBEsol+SOC": 0.805}, {"member": "(30-31)[1-210] symmetric tilt boundary, at 159°", "note": "In the transmission's longer slab r²SCAN leaves a force of 0.15 eV/Å on a relaxed atom.", "r²SCAN": 1.08, "PBEsol": 1.06, "LAK": 1.17, "PBEsol+SOC": 1.12}], "agreement": {"margin": 0.02, "all methods": {"on_each_member's_sign": {"agree": 12, "disagree": 0}, "on_each_pair's_order": {"agree": 60, "disagree": 0, "too_close_to_tell": 6}}, "PBEsol against r²SCAN": {"on_each_member's_sign": {"agree": 12, "disagree": 0}, "on_each_pair's_order": {"agree": 64, "disagree": 0, "too_close_to_tell": 2}, "mean_difference": -0.0138, "mean_absolute_difference_as_percent_of_the_mean_size": 1.8, "mean_absolute_difference_in_changes_between_members_as_percent_of_their_mean_size": 2.9}, "LAK against r²SCAN": {"on_each_member's_sign": {"agree": 12, "disagree": 0}, "on_each_pair's_order": {"agree": 62, "disagree": 0, "too_close_to_tell": 4}, "mean_difference": 0.0536, "mean_absolute_difference_as_percent_of_the_mean_size": 6.9, "mean_absolute_difference_in_changes_between_members_as_percent_of_their_mean_size": 11.6}, "PBEsol+SOC against r²SCAN": {"on_each_member's_sign": {"agree": 12, "disagree": 0}, "on_each_pair's_order": {"agree": 62, "disagree": 0, "too_close_to_tell": 4}, "mean_difference": 0.0378, "mean_absolute_difference_as_percent_of_the_mean_size": 4.9, "mean_absolute_difference_in_changes_between_members_as_percent_of_their_mean_size": 7.3}}}]}